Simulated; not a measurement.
{"formula": "ScMg3", "space_group": "Fm-3m", "property": "optical response and colour of a metal", "method": {"name": "r²SCAN", "program": "dft", "known_error": "In our tests on 21 metals, its reflectance near 633 nm missed the measured one by 4 percentage points in the median, but by 19 to 28 in copper, TiN and AuAl₂, and in an earlier test by 38 in VN."}, "notes": ["The spectrum is that of independent particles, without local fields or spin–orbit coupling. The free electrons' damping isn't calculated, but taken as 0.1 eV. The transitions between bands are smeared by 0.1 eV, and their lifetimes, which would smooth peaks and dips, are left out.", "A reflectance is a flat surface's at normal incidence, and the colour is that of its mirror reflection in daylight. They and ε are means over polarisations. The film is free-standing and has that mean ε, and the sunlight is AM1.5G. The sphere is far smaller than the wavelength, and a value for a range is a mean over photon energy.", "The lowest plasmon is taken as the first energy at which ε₁ rises through zero with an ε₂ under 2, or under 5 if that zero is sharp. The strongest peak of energy loss can lie far higher. Over 8 eV ε₁ often grazes zero, so the plasmon can be many eV wide, and another zero could have counted. Its energy hasn't been tested against measurement."], "values": {"unscreened_plasma_energy_of_free_electrons_eV": 4.68, "lowest_plasmon_eV": 11.36, "interband_onset_eV": null, "reflectance_percent": {"450 nm": 57, "550 nm": 57, "633 nm": 66, "650 nm": 65}, "permittivity_at_633_nm": {"ε1": -11, "ε2": 18}, "interband_ε2": {"0.5 eV": 13, "0.75 eV": 28, "1 eV": 58, "1.25 eV": 34, "1.5 eV": 24, "2 eV": 16, "3 eV": 9.5, "5 eV": 3.8}, "plasmonic_quality_−ε1/ε2_at_633_nm": 0.6, "colour_CIELAB": {"L*": 81, "a*": 3, "b*": 2, "C*": 4}, "sunlight_absorbed_by_an_opaque_piece_percent": 37, "daylight_through_a_10_nm_film_percent": 28, "absorption_of_a_small_sphere_in_water_um2_per_um3": {"400 to 700 nm": 20, "700 to 1350 nm": 4.6}, "mean_interband_ε2_from_800_to_2500_nm": 34}, "structure": {"cell": {"a": 7.108}, "sites": [["Sc", "4a", 0, 0, 0], ["Mg", "4b", 0.5, 0.5, 0.5], ["Mg", "8c", 0.25, 0.25, 0.25]], "relaxed_in": "r²SCAN", "starting_structure": "a calculated one from the Alexandria database"}, "ground_state": {"method": "r²SCAN", "program": "dft", "energy_above_hull_meV_per_atom": 0, "magnetic_order": "none"}, "notes_on_the_results": {"notes": ["The mean ε₁ first rises through zero at 0.67 eV, but with an ε₂ of 27 that is too damped to count as a plasmon. The lowest zero that is sharp, or has little loss, is the plasmon at 11.36 eV.", "Up to 8 eV, the mean ε₂ of the transitions between bands has local peaks of 59 at 1.0 eV and 12 at 3.5 eV. It is already over 1 at 0.3 eV, the lowest energy that is looked at, so no onset is given. A clear window, in which it stays under 1 just above the plasmon, is looked for only where the plasmon lies under 5 eV.", "Between 0.5 and 5 eV, a small sphere of it in water absorbs with its most prominent peak at 3.12 eV, where its cross-section for each volume is 37 μm² per μm³ and ε is −3.5 + 8.9i. By 5 eV that cross-section has risen further, to 91. The sphere's plasmon needs ε₁ near −3.5 and a small ε₂."]}, "run_times": {"this_property": ["r²SCAN single point with independent-particle optics (4 atoms, 9×9×9 k-mesh, 31 empty bands, k·p interpolation between the k-points): 36 s on 4 vCPUs (AMD EPYC)."]}}